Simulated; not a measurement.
{"formula": "SrNiIn", "space_group": "Pnma", "property": "electric field gradients and quadrupole couplings", "method": {"name": "r²SCAN", "program": "our DFT code", "known_error": "In our tests on 74 crystals, 83 quadrupole couplings of various elements lay typically 10% from the measured ones, and within 25% four times in five, though small ones can be far off."}, "notes": ["The gradients are for atoms at rest. Vzz is the tensor's principal value of largest size. A coupling is the size of eQVzz/h, for the isotope's tabulated quadrupole moment Q (Stone, IAEA, INDC(NDS)-0833, 2021).", "Spin–orbit coupling is left out, which can move the gradients at and beside In. In our tests it moved some heavy elements' by next to nothing, and Bi's in Bi₂Se₃ by over half.", "The gradient at Ni is less sure than the known error says. In our repeats of gradients over 0.3 × 10²¹ V/m² that passed our other checks, our DFT code's and VASP's sizes differed by over a quarter at 17 of 48 sites of Ni and 12 of 44 of Ir, against 4% of all others."], "caution": "Some of these results are doubtful; see the notes after them.", "structure": {"cell": {"a": 7.524, "b": 4.435, "c": 8.357}, "sites": [["Sr", "4c", 0.0309, 0.25, 0.1776], ["Ni", "4c", 0.2892, 0.25, 0.8792], ["In", "4c", 0.1457, 0.25, 0.5624]], "relaxed_in": "r²SCAN", "starting_structure": "a calculated one from the Alexandria database"}, "values": {"sites": {"Sr": {"Vzz_1e21_V_per_m2": 3.11, "asymmetry": 0.1, "isotope": "87Sr", "quadrupole_coupling_size_MHz": 22.9, "highest_NQR_line_MHz": 3.82}, "Ni": {"Vzz_1e21_V_per_m2": 1.69, "asymmetry": 0.26, "isotope": "61Ni", "quadrupole_coupling_size_MHz": 6.63, "highest_NQR_line_MHz": 3.35}, "In": {"Vzz_1e21_V_per_m2": -7.48, "asymmetry": 0.16, "Vzz_axis": "at 57° to its shortest bond (to Ni)", "isotope": "115In", "quadrupole_coupling_size_MHz": 140, "highest_NQR_line_MHz": 23.2}}}, "ground_state": {"method": "r²SCAN", "program": "our DFT code", "energy_above_hull_meV_per_atom": 123, "magnetic_order": "none"}, "notes_on_the_results": {"notes": ["By Löwdin's projections, In's p orbital along the axis of Vzz holds 0.87 electrons, and the two across it 0.72 each on average. These counts move charge from anions to cations, so they compare only between sites with like neighbours, and to about 0.03 electron. In our tests an imbalance of under 0.2 electron followed the gradient poorly.", "At Sr and Ni, a coarser mesh of k-points may change the gradient by up to a quarter, or by 0.04 × 10²¹ V/m² where it is small.", "The remaining notes are on the crystal's structure and ground state.", "Another structure of this formula, one from Alexandria in space group C2/m, lies 79 meV per atom below the crystal."]}, "run_times": {"this_property": ["Our DFT code, r²SCAN single point with electric field gradients, 2 runs (12 atoms): 20 s (320 k-points) and 25 s (672 k-points) on 16 vCPUs (Intel Xeon).", "Our DFT code, r²SCAN single point (12 atoms, 320 k-points): 21 s on 16 vCPUs (Intel Xeon).", "Together these used 18 vCPU-minutes."]}}